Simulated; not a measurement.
{"formula": "ZnAl2Te4", "space_group": "P-42m", "property": "infrared spectrum", "method": {"name": "r²SCAN+rVV10, from the harmonic vibrations at Γ and the Born charges, with the response to a field in r²SCAN", "program": "dft", "known_error": "In our tests of r²SCAN on 200 measured infrared and Raman lines of 41 crystals, half of the frequencies were within 1.6% and nine in ten within 7%, soft ones worst, but no intensity was compared with a measurement."}, "notes": ["By symmetry, the optical modes are 2A1 + B1, seen in Raman spectra alone; 3B2 + 5E, seen in both Raman and infrared spectra; and 2A2, seen in neither.", "Only a few kinds of bond are examined in naming a mode's motion, so it may also stretch others.", "The lines are at their harmonic, transverse frequencies. Stability away from Γ wasn't calculated. Intensities are areas, averaged over directions and for a mole of the formula as it's written. A relative one has the largest as 100, and is null where symmetry forbids the line. Brackets give the direction of the field that is absorbed. Only the main shares of the kinetic energy are given.", "The values leave out spin–orbit coupling.", "The remaining notes are on the crystal's structure and ground state.", "The gap in r²SCAN+rVV10 is typically 20 to 30% too narrow, by our tests.", "With spin–orbit coupling a gap in r²SCAN+rVV10 is usually too narrow, so it needn't be nearer the real one than the gap without."], "caution": "The crystal's structure or ground state is in some doubt; see the notes after the results.", "values": {"infrared_active_lines": 8, "strongest_line_cm-1": 269, "its_intensity_km_per_mol": 995, "total_intensity_km_per_mol": 1746, "highest_polar_longitudinal_frequency_cm-1": 374, "lines": [{"frequency_cm-1": 62, "symmetry": "E (⊥ c)", "relative_intensity": 0, "raman_active": true, "kinetic_energy": "Te 71%, Zn 21%"}, {"frequency_cm-1": 70, "symmetry": "A2", "relative_intensity": null, "raman_active": false, "kinetic_energy": "Te 85%"}, {"frequency_cm-1": 71, "symmetry": "B2 (∥ c)", "relative_intensity": 2, "raman_active": true, "kinetic_energy": "Te 73%, Zn 27%"}, {"frequency_cm-1": 83, "symmetry": "E (⊥ c)", "relative_intensity": 0, "raman_active": true, "kinetic_energy": "Te 92%"}, {"frequency_cm-1": 119, "symmetry": "A1", "relative_intensity": null, "raman_active": true, "kinetic_energy": "Te 100%"}, {"frequency_cm-1": 147, "symmetry": "A1", "relative_intensity": null, "raman_active": true, "kinetic_energy": "Te 100%"}, {"frequency_cm-1": 149, "symmetry": "B1", "relative_intensity": null, "raman_active": true, "kinetic_energy": "Te 100%"}, {"frequency_cm-1": 160, "symmetry": "B2 (∥ c)", "relative_intensity": 13, "raman_active": true, "kinetic_energy": "Zn 62%, Te 38%", "motion": "stretches Zn–Te"}, {"frequency_cm-1": 180, "symmetry": "E (⊥ c)", "relative_intensity": 13, "raman_active": true, "kinetic_energy": "Zn 65%, Te 34%", "motion": "stretches Zn–Te"}, {"frequency_cm-1": 269, "symmetry": "E (⊥ c)", "relative_intensity": 100, "raman_active": true, "kinetic_energy": "Al 84%, Te 16%", "motion": "stretches Al–Te"}, {"frequency_cm-1": 289, "symmetry": "A2", "relative_intensity": null, "raman_active": false, "kinetic_energy": "Al 85%", "motion": "stretches Al–Te"}, {"frequency_cm-1": 327, "symmetry": "E (⊥ c)", "relative_intensity": 12, "raman_active": true, "kinetic_energy": "Al 91%", "motion": "stretches Al–Te"}, {"frequency_cm-1": 358, "symmetry": "B2 (∥ c)", "relative_intensity": 36, "raman_active": true, "kinetic_energy": "Al 91%", "motion": "stretches Al–Te"}]}, "structure": {"cell": {"a": 5.91, "c": 6.054}, "sites": [["Zn", "1a", 0, 0, 0], ["Al", "2f", 0.5, 0, 0.5], ["Te", "4n", 0.2668, 0.2668, 0.235]], "relaxed_in": "r²SCAN+rVV10", "starting_structure": "a calculated one from the Alexandria database"}, "ground_state": {"method": "r²SCAN+rVV10", "program": "dft", "energy_above_hull_meV_per_atom": 6, "magnetic_order": "none"}, "notes_on_the_results": {"notes": ["The Born charges, as means over directions and each element's atoms, are 2.01 for Zn, 2.40 for Al and −1.70 for Te. A line's dipole needn't follow from the mean Born charges, since their principal values run from −2.25 to −0.85 for Te.", "The remaining notes are on the crystal's structure and ground state.", "The crystal lies 6 meV per atom above another structure of this formula, a measured one (COD 1537369) in space group I-4."]}, "run_times": {"this_property": ["r²SCAN+rVV10 finite-difference Γ-point phonons with their ground state (7 atoms, 5×5×5 k-mesh): 25 s on 16 vCPUs (AMD EPYC).", "r²SCAN DFPT permittivity and Born charges with their ground state (7 atoms, 5×5×5 k-mesh, further k-points of its own for the field's response): 38 s on 16 vCPUs (Intel Xeon).", "Together these used 17 vCPU-minutes."]}}